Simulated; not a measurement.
{"formula": "AgAuGa2Se4", "space_group": "I-4", "property": "piezoelectric response", "method": {"name": "r²SCAN+rVV10, from the Berry phases and stresses of strained cells, the Born charges and the vibrations at Γ, at 0 K, with the response to a field in r²SCAN", "program": "dft", "known_error": "In our tests of r²SCAN on three crystals like wurtzite, d₃₃ was 2 to 20% from the measured one, and a soft crystal's coefficients, or those whose electrons' and atoms' parts largely cancel, can be much further off."}, "notes": ["The values leave out spin–orbit coupling.", "The remaining notes are on the crystal's structure and ground state.", "r²SCAN+rVV10 puts Cu's and Ag's filled d levels too high, so such a compound's gap is typically 0.6 to 1.1 eV too narrow, and can close."], "values": {"largest_longitudinal_e_C_per_m2": null, "largest_longitudinal_d_pC_per_N": null, "largest_shear_d_pC_per_N": null, "size_of_hydrostatic_d_pC_per_N": null, "largest_longitudinal_g_mV_m_per_N": null, "largest_thickness_coupling_k2_percent": null, "largest_shear_thickness_coupling_k2_percent": null, "largest_clamped_film_e31f_C_per_m2": null, "largest_harvesting_figure_GPa": null, "e_C_per_m2": null, "d_pC_per_N": null}, "structure": {"cell": {"a": 5.934, "c": 11.039}, "sites": [["Ag", "2a", 0, 0, 0], ["Au", "2c", 0, 0.5, 0.25], ["Ga", "2b", 0, 0, 0.5], ["Ga", "2d", 0, 0.5, 0.75], ["Se", "8g", 0.2223, 0.2484, 0.6258]], "relaxed_in": "r²SCAN+rVV10", "starting_structure": "a calculated one from the Open Quantum Materials Database"}, "ground_state": {"method": "r²SCAN+rVV10", "program": "dft", "energy_above_hull_meV_per_atom": 54, "magnetic_order": "none"}, "notes_on_the_results": {"notes": ["No reliable coefficients were found. A vibration at Γ is imaginary, at 21i cm⁻¹, so in r²SCAN+rVV10 the crystal would distort, unless zero-point motion or heat holds it. The response to a strain is given only at a minimum. That vibration's kinetic energy is 47% Au, 24% Ag and 24% Se.", "Its numbers would have been too unsure to count in any case. In r²SCAN+rVV10 the least direct gap is only 0.25 eV, under our limit of 0.3 eV, below which the response to a field may not be converged."]}, "run_times": {"this_property": ["r²SCAN+rVV10 finite-difference Γ-point phonons with their ground state, 2 runs (8 atoms): 2.5 min (200 k-points) and 7.8 min (800 k-points) on 16 vCPUs (Intel Xeon).", "r²SCAN DFPT permittivity and Born charges with their ground state (8 atoms, 200 k-points, further k-points of its own for the field's response): 2.6 min on 16 vCPUs (Intel Xeon).", "Together these used 3.5 vCPU-hours."]}}